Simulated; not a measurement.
{"formula": "V3Rh2Pd3", "space_group": "Immm", "property": "magnetic ground state among collinear orders", "method": {"name": "r²SCAN", "program": "dft", "known_error": "On metals of V to Ni other than oxides and halides in our tests, it told rightly whether a magnet has a net moment or is an antiferromagnet in 82 of 96, made strong magnets' net moments 14% too large on average, and gave moments to 13 of 22 that have no magnetic order. Its competing phases and elements may have used any of our builds. Put on one zero, their energies agreed within 0.13 meV per atom in nine of ten, but about one magnetic run in fifty ended in another state."}, "notes": ["The moments are spins alone, and a site's is that within a sphere whose radius is about 0.4 of its atom's shortest bond.", "A label such as V1 counts that element's sites, in the structure's order.", "Plain r²SCAN's moments in the antiferromagnetic metals that we tested were about right where the measured ones are large, but 1 to 2 μB too high where those are about 2 μB or less. Plain r²SCAN also gives moments, small or large, to many metals that have no magnetic order.", "r²SCAN's large moments on V made several metals' volumes over 5% too large in our tests."], "caution": "Some of these results are doubtful; see the notes after them.", "structure": {"cell": {"a": 3.816, "b": 3.891, "c": 15.29}, "sites": [["V", "2a", 0, 0, 0], ["V", "4j", 0.5, 0, 0.3616], ["Rh", "4i", 0, 0, 0.2514], ["Pd", "2c", 0.5, 0.5, 0], ["Pd", "4j", 0.5, 0, 0.1216]], "relaxed_in": "r²SCAN", "starting_structure": "a calculated one from the Alexandria database"}, "values": {"magnetic_order": "antiferromagnetic", "kind_of_order_is_decided_in_this_method": true, "net_moment_μB_per_formula_unit": 0.0, "site_moments_μB": {"V1": [1.9, -1.9], "V2": [1.04, -1.04], "Rh": [0.04, -0.04], "Pd2": [0.04, -0.04]}, "list_of_orders": [{"order": "the ground state's order (spins opposed in half of the V1–V2 pairs at 2.86 Å, all of the V1–V1 pairs at 3.83 Å, all of the V2–V2 pairs at 4.20 Å and half at 4.36 Å)", "energy_meV_per_magnetic_atom": -29}, {"order": "spins opposed in half of the V1–V2 pairs at 2.86 Å, all of the V1–V1 pairs at 3.83 Å, none of the V2–V2 pairs at 4.20 Å and half at 4.36 Å", "energy_meV_per_magnetic_atom": -24}, {"order": "spins opposed in none of the V1–V2 pairs at 2.86 Å, all of the V1–V1 pairs at 3.83 Å, none of the V2–V2 pairs at 4.20 Å and half at 4.36 Å", "energy_meV_per_magnetic_atom": -5.3}, {"order": "spins opposed in all of the V1–V2 pairs at 2.86 Å, none of the V1–V1 pairs at 3.83 Å, none of the V2–V2 pairs at 4.20 Å and none at 4.36 Å", "energy_meV_per_magnetic_atom": 0}]}, "ground_state": {"method": "r²SCAN", "program": "dft", "energy_above_hull_meV_per_atom": 81}, "notes_on_the_results": {"notes": ["By their coarse meshes of k-points, the list's energies can be several meV off.", "Spins are opposed in half of the V1–V2 pairs at 2.88 Å and in all of the V1–V1 pairs at 3.82 Å.", "This is the lowest state found from 12 collinear starts. The list's distances and energies, per V, are from rougher runs with fewer k-points, on the structure relaxed from parallel spins. With the two compared states relaxed and with the full k-points, this state lies 30 meV per V below the state that parallel spins led to. Some spins of a parallel start turned over by themselves, so there is no relaxed parallel state to compare with. The list leaves out further states, from −2.8 up."]}}